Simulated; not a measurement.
{"formula": "ZrRh3Ge2", "space_group": "P6_3/mmc", "property": "relaxed structure and formation energy", "method": {"name": "r²SCAN", "program": "dft", "known_error": "On alloys and other crystals with few anions or none in our tests, it missed measured formation enthalpies by 0.05 eV per atom and volumes by 1.5% on average. Its competing phases and elements may have used any of our builds. Put on one zero, their energies agreed within 0.13 meV per atom in nine of ten, but about one magnetic run in fifty ended in another state."}, "notes": ["A learned potential took the relaxation's first steps, and DFT finished it. No distortion of lower symmetry was looked for, except any that an order of spins or orbitals brings, so the crystal may be unstable against one.", "The hull is built from a list of measured and predicted phases of these elements, in the same method. Most of those were relaxed by a learned potential and then loosely by DFT, which in a few left the potential's cell as it was.", "In our tests the cohesive energies of 22 transition metals missed by 0.4 eV per atom on average, and a compound carries its elements' errors in proportion.", "The states at the Fermi level are averaged over about 0.1 eV.", "A label such as Rh1 counts that element's sites, in the structure's order.", "The formation energy is relative to ω-Zr (lower in r²SCAN than its usual form), fcc Rh and diamond Ge.", "Our list of phases has no other structure of this formula, so none was compared."], "values": {"formation_energy_eV_per_atom": -0.806, "energy_above_hull_meV_per_atom": 0, "cohesive_energy_eV_per_atom": 5.77, "band_gap_eV": 0.0, "states_at_fermi_level_per_eV_per_atom": 0.29, "unenhanced_sommerfeld_coefficient_mJ_per_K2_per_mol_of_atoms": 0.69, "density_g_per_cm3": 9.87, "volume_Å3_per_atom": 15.29, "magnetic_order": "none", "dimensions_of_bonding": 3, "is_polar": false, "nearest_neighbours_Å": {"Rh–Ge": 2.49, "Zr–Rh": 2.86}, "neighbours": {"Zr": "8 Rh (6 at 2.86 and 2 at 2.93 Å) and 6 Ge at 3.07 Å", "Rh1": "6 Ge at 2.68 Å, 6 Rh at 2.86 Å and 2 Zr at 2.93 Å", "Rh2": "4 Ge (3 at 2.49 and 1 at 2.55 Å), 3 Zr at 2.86 Å and 4 Rh (3 at 2.86 and 1 at 2.92 Å)", "Ge": "7 Rh (3 at 2.49, 1 at 2.55 and 3 at 2.68 Å) and 3 Zr at 3.07 Å"}, "shortest_distances_of_other_pairs_Å": {"Ge–Ge": 3.27}, "lowest_mixture_of_other_formulas": [{"formula": "Zr4Rh7Ge6", "space_group": "Im-3m", "share_of_atoms": 0.405, "formation_energy_eV_per_atom": -0.913, "structure_is_by_analogy": true}, {"formula": "RhGe", "space_group": "Pnma", "share_of_atoms": 0.309, "formation_energy_eV_per_atom": -0.558, "structure_is_from": "the Materials Project"}, {"formula": "Zr2Rh5Ge", "space_group": "Pbam", "share_of_atoms": 0.286, "formation_energy_eV_per_atom": -0.906, "structure_is_from": "Alexandria"}], "energy_above_that_mixture_meV_per_atom": -5}, "structure": {"cell": {"a": 4.252, "c": 11.72}, "sites": [["Zr", "2b", 0, 0, 0.25], ["Rh", "2a", 0, 0, 0], ["Rh", "4f", "1/3", "2/3", 0.1256], ["Ge", "4f", "1/3", "2/3", 0.5921]], "relaxed_in": "r²SCAN", "before_relaxation": {"source": "a calculated one from the Alexandria database", "space_group": "P6_3/mmc", "cell": {"a": 4.291, "c": 11.785}, "sites": [["Zr", "2b", 0, 0, 0.25], ["Rh", "2a", 0, 0, 0], ["Rh", "4f", "1/3", "2/3", 0.1262], ["Ge", "4f", "1/3", "2/3", 0.5938]]}}, "notes_on_the_results": {"notes": ["The relaxed crystal is itself among the listed phases, one from Alexandria.", "No lower state came from starting with parallel or opposed spins."]}, "run_times": {"relaxation_and_ground_state": ["The learned potential PET-MAD, first guess at the structure, which DFT may not use (12 atoms): 12 s on 4 vCPUs (Intel Xeon).", "r²SCAN single point, 8 runs: from 5 s (12 atoms, 192 k-points, light settings) to 91 s (24 atoms, 128 k-points, spin-polarised, light settings) on 4 vCPUs, summing to 2.5 min.", "r²SCAN single point, 3 runs (spin-polarised, light settings): from 4 s (12 atoms, 192 k-points) to 21 s (24 atoms, 96 k-points) on 16 vCPUs (AMD EPYC), summing to 41 s.", "r²SCAN relaxation (12 atoms, 324 k-points, 6 steps): 21 s on 4 vCPUs (Intel Xeon 6975P-C).", "r²SCAN single point with band energies (12 atoms, 324 k-points, bands at 128 k-points): 8 s on 16 vCPUs (AMD EPYC).", "Together these used 25 vCPU-minutes."]}}